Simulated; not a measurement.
{"subject": "Segregation of B as an interstitial to the Σ7 (321)[-111] symmetric tilt boundary of RuAl (CsCl type)", "series": ["Guests as interstitials at the Σ7 (321)[-111] symmetric tilt boundary of RuAl (CsCl type), in which the guest changes", "B as an interstitial at the grain boundaries of RuAl (CsCl type), in which the boundary changes"], "method": "Plane-wave PAW r²SCAN, at a cutoff of 450 eV, with no spin–orbit coupling, zero-point energy or entropy. The periodic cell has 180 sites and one guest for every 1.00 nm² of the boundary, 9.4 Å from its images. Its size is fixed, and its second boundary, whose atoms are held, is 12.2 Å away. The learned potential PET-MAD proposed forms at the boundary from 66 starts. r²SCAN relaxed 7 of those forms, mostly the likeliest to be lowest. The perfect crystal, in a cell of 128 sites, was searched likewise. Throughout, the perfect crystal included, the guest is an added atom. It may prefer another sort of site, which isn't compared here. A guest beside a vacancy wasn't tried, and a large one may lie lower there. Relaxations ran to 0.015 eV/Å, looser than the program's default, on 4 k-points with a Gaussian smearing of 0.25 eV. Each energy is a single point on 23 k-points, at a smearing of 0.15 eV, with a search for lower electronic states, extrapolated to no smearing. In those the program solves a few k-points and interpolates to the rest, which isn't its default, and the search's trials take a coarser mesh. The other cells' meshes are about as dense. The other methods are such single points on r²SCAN's lowest structures, scaled to their own volume of RuAl: PBEsol (360 eV, lengths × 0.9975) and RPBE (360 eV, lengths × 1.0131). Neighbours are an element's atoms up to 1.25 times as far as its nearest. A segregation energy is a form's energy less that of the guest's lowest form in the perfect crystal, so a negative one means that the boundary binds it. Whether the guest would dissolve or precipitate isn't tested.", "known_errors": "In our tests on 6 cases in conducting compounds, twice the area moved the lowest segregation energy by 0.03 eV on average (3% of the mean size, and at most 0.05 eV), and the change in the work of separation by 0.02 eV on average (2% of the mean size, and at most 0.03 eV). Harder searches on other potentials found a form over 0.05 eV lower, in the bulk or at the boundary, in 1 of 20 random cases, and on the faces in 1 of 20. The wider cells were of NiAl, RuAl and TiN, the searches were in those, ZrN and TaN, and neither had a silicide or an antisite. An added guest in a conducting compound has many forms. ", "lab_check": "Too few measurements could be compared to pass or fail our segregation energies in conducting compounds. Against the only one, a loosely measured free energy in NiAl, r²SCAN bound the guest too strongly, by 438% of the measured size.", "clean_boundary": {"method": "r²SCAN", "crystal": "CsCl type", "sigma": 7, "disorientation_deg": 38.21, "energy_J_m2": 1.542, "excess_volume_A": 0.24, "work_of_separation_J_m2": 3.82, "roomiest_hole_radius_A": 1.94, "roomiest_hole_radius_in_the_bulk_A": 1.67, "repeat_in_coincidence_cells": 1, "found_by": "A search of 764 trials on interatomic potentials, ranked by the learned PET-MAD, varied the grains' slide, the boundary's number of atoms and its repeat, at the crystal's composition. r²SCAN relaxed the lowest candidates, and this is the lowest of those that ended soundly, or the simplest that ties with it."}, "in_the_perfect_crystal": [{"form": "interstitial", "r²SCAN": {"nearest_site_of_the_clean_cell_A": 1.49, "guest_to_neighbours_A": {"Al": [1.97, 1.97], "Ru": [2.04, 2.04, 2.04, 2.04]}, "guest_Voronoi_volume_A3": 8.2, "largest_move_of_the_host_A": 0.48, "guest_Bader_charge_e": -1.05}}], "at_the_boundary": [{"form": "interstitial, 1.1 Å from the plane", "such_places_per_nm2": 3.0, "r²SCAN": {"nearest_site_of_the_clean_cell_A": 1.6, "guest_to_neighbours_A": {"Ru": [2.11, 2.15, 2.32, 2.37, 2.38], "Al": [2.12, 2.25, 2.53]}, "guest_Voronoi_volume_A3": 10.0, "largest_move_of_the_host_A": 0.53, "guest_Bader_charge_e": -0.88, "segregation_energy_eV": -1.48}}, {"form": "interstitial, 1.1 Å from the plane", "such_places_per_nm2": 3.0, "r²SCAN": {"nearest_site_of_the_clean_cell_A": 1.77, "guest_to_neighbours_A": {"Ru": [1.99, 2.04, 2.15, 2.27], "Al": [2.19, 2.2]}, "guest_Voronoi_volume_A3": 10.2, "largest_move_of_the_host_A": 0.48, "guest_Bader_charge_e": -0.63, "segregation_energy_eV": -1.44}}, {"form": "interstitial, 1.5 Å from the plane", "such_places_per_nm2": 3.0, "r²SCAN": {"nearest_site_of_the_clean_cell_A": 1.33, "guest_to_neighbours_A": {"Ru": [2.07, 2.08, 2.08, 2.16], "Al": [2.14, 2.21]}, "guest_Voronoi_volume_A3": 10.0, "largest_move_of_the_host_A": 0.93, "guest_Bader_charge_e": -0.68, "segregation_energy_eV": -1.32}}, {"form": "interstitial, 1.3 Å from the plane", "such_places_per_nm2": 3.0, "r²SCAN": {"nearest_site_of_the_clean_cell_A": 1.4, "guest_to_neighbours_A": {"Ru": [2.0, 2.07, 2.13, 2.23], "Al": [2.17, 2.17]}, "guest_Voronoi_volume_A3": 10.1, "largest_move_of_the_host_A": 0.94, "guest_Bader_charge_e": -0.7, "segregation_energy_eV": -1.28}}, {"form": "interstitial, on the plane", "such_places_per_nm2": 3.0, "r²SCAN": {"nearest_site_of_the_clean_cell_A": 1.81, "guest_to_neighbours_A": {"Ru": [1.99, 1.99, 2.02, 2.04], "Al": [2.1, 2.11]}, "guest_Voronoi_volume_A3": 8.6, "largest_move_of_the_host_A": 0.26, "guest_Bader_charge_e": -0.75, "segregation_energy_eV": -1.26}}, {"form": "interstitial, 1.2 Å from the plane", "such_places_per_nm2": 3.0, "r²SCAN": {"nearest_site_of_the_clean_cell_A": 1.62, "guest_to_neighbours_A": {"Ru": [2.01, 2.17, 2.25, 2.31], "Al": [2.08, 2.23, 2.26]}, "guest_Voronoi_volume_A3": 9.8, "largest_move_of_the_host_A": 0.46, "guest_Bader_charge_e": -0.81, "segregation_energy_eV": -0.61}}], "lowest_form": {"segregation_energy_eV": {"r²SCAN": -1.48, "PBEsol": -1.49, "RPBE": -1.31}, "agreement": "The methods agree on the sign. In r²SCAN, PBEsol and RPBE the boundary binds the guest. They span 0.18 eV, or 12% of the largest."}, "cohesion": {"method": "The cell is parted at the weakest cut that was found for the clean boundary (others may be as weak) by 13 Å of vacuum, with a dipole correction, and relaxed. The change in the work of separation is the guest's energy on the faces less that in its lowest form at the boundary (Rice and Wang's measure), so a positive one strengthens it and a negative one embrittles it. This is ideal brittle parting, with no plasticity, and it matters only as far as the guest gathers there. r²SCAN relaxed 2 of the potential's forms on the faces.", "lab_check": "Too few measurements could be compared to pass or fail our changes to cohesion in conducting compounds. r²SCAN had the right sign for 0 of 2 guests that mechanical tests find to strengthen NiAl's boundaries, or for 2 of 2 with the guest left where the cut finds it. No other compound was checked.", "doubts": ["Some of these results are doubtful; see the notes after them."], "with_the_guest_in_its_lowest_form_on_or_just_under_either_face": {"form": "added, in the outermost plane of a face that ends in Al and Ru", "r²SCAN": {"guest_to_neighbours_A": {"Ru": [2.03, 2.05, 2.06], "Al": [2.2]}, "largest_move_of_the_host_A": 0.27, "guest_Bader_charge_e": -0.27, "change_in_work_function_eV": 0.07, "segregation_energy_eV": -1.69}, "change_in_work_of_separation_eV_per_guest": {"r²SCAN": -0.21, "PBEsol": -0.24, "RPBE": -0.27}, "at_this_coverage": {"r²SCAN": {"J_m2": -0.03, "percent_of_the_clean_work": -0.9}}, "agreement": "The methods agree on the sign. In r²SCAN, PBEsol and RPBE it lowers the work of separation of the boundary. They span 0.06 eV, or 22% of the largest."}, "with_the_guest_left_where_that_cut_finds_it": "the same form", "notes_on_the_results": {"doubts": ["In r²SCAN, on the faces, the cell without the guest is magnetic, which may be an artefact."]}}, "structure": {"about": "The lowest form at the boundary, relaxed in r²SCAN, in Å, from the guest outwards. The boundary is normal to z.", "cell": [[8.611, -6.444, 0.0], [6.889, 6.444, 0.0], [0.0, 0.0, 24.395]], "atoms": "B 0.00 0.00 0.00; Ru 0.24 1.76 1.14; Al -0.68 -0.60 -1.92; Ru -1.43 -0.50 1.52; Al 1.22 -0.60 1.79; Ru 0.25 -2.31 0.06; Ru -1.39 1.63 -1.02; Ru 1.89 -0.46 -1.38; Al 1.16 1.94 -1.14; Al -2.50 1.77 1.17; Al -2.36 -2.44 0.16; Al 2.74 1.74 1.16; Ru -3.22 -0.54 -1.41; Ru 0.25 1.39 -3.37; Al -0.70 1.22 3.42; Al 2.82 -2.39 0.18; Ru 0.37 -2.72 -2.60; Al -0.62 -2.87 2.52; Al -0.65 3.96 0.17; Ru 1.93 1.24 3.41; Ru 3.77 -0.56 1.58; Ru 0.24 -1.06 4.10; Ru 3.70 1.85 -1.11; Ru 1.96 -2.89 2.52; Al -2.35 1.38 -3.39; Al 1.20 -0.87 -4.10; Al -4.02 -0.59 1.65; Al -2.27 -2.72 -2.64; Ru 1.98 3.99 0.09; Ru -1.43 -0.91 -4.18; Al -3.95 1.89 -1.15; Al -0.57 3.70 -2.56; Al 1.14 3.63 2.59; Ru -1.48 3.57 2.56; Al 2.79 1.39 -3.43; Al -0.54 -4.48 -1.17; Al 2.92 -2.69 -2.60; Al 4.56 -0.52 -1.47; Al -2.32 -1.04 4.10; Ru -3.27 1.22 3.38; Al 0.94 -4.73 1.10; Ru -3.17 -2.85 2.54; Ru 2.05 3.76 -2.54; Ru 2.01 -4.53 -1.10; Al 2.85 -1.05 4.08; Ru -3.19 3.97 0.09; Ru -5.07 1.70 1.01; Ru -3.09 3.74 -2.52; Ru 3.78 -0.88 -4.04; Ru 5.31 1.70 1.00; Al 4.49 1.23 3.39; Al -3.99 -0.87 -4.07; Ru 0.21 3.08 4.92; Al -0.61 0.97 -5.76; Al 1.04 0.76 5.77; Al -0.59 -3.23 -4.94; Al 4.53 -2.88 2.54; Al -5.78 -0.50 -1.47; Al 1.13 3.24 -4.94; Ru -1.53 0.76 5.77; Al 1.07 -3.37 4.91; Ru -1.45 3.25 -4.92; Ru -4.93 1.37 -3.33; Ru -1.50 -3.37 4.91; Ru 1.98 0.94 -5.76; Ru 2.01 -3.20 -4.93; Ru 0.18 -5.22 3.36; Al 1.08 -5.09 -3.40; Al -2.38 3.07 4.93; Al 2.81 3.09 4.93; Ru 5.40 1.36 -3.33; Ru -4.91 -1.04 4.11; Al 6.34 -0.62 1.64; Ru 0.29 -1.34 -6.49; Ru -3.19 0.94 -5.74; Ru -3.17 -3.19 -4.95; Al -0.63 -1.54 6.48; Al -0.59 5.41 4.07; Ru -6.59 -0.58 1.56; Ru 0.32 5.54 -4.03; Ru 3.64 0.77 5.76; Ru 5.41 -1.06 4.08; Al -5.87 1.22 3.39; Ru 1.94 -1.53 6.48; Ru 3.65 -3.37 4.91; Al -2.30 -1.34 -6.53; Al -4.03 3.24 -4.91; Al -4.13 0.77 5.78; Al 2.89 -1.34 -6.46; Ru 7.15 -0.47 -1.32; Al 4.56 0.95 -5.74; Ru -3.22 -1.52 6.49; Al 6.37 -0.88 -4.04; Al -0.65 2.62 7.30; Ru 0.27 2.81 -7.31; Ru 0.25 -5.52 -5.74; Ru 1.93 2.60 7.30; Al 4.53 -1.54 6.46; Al -2.31 2.80 -7.30; Ru 0.13 0.27 8.17; Al -5.78 0.94 -5.73; Al 1.09 4.91 6.47; Ru -4.88 -1.34 -6.47; Al 1.13 -3.65 -7.30; Al 1.09 0.50 -8.16; Al -0.55 5.11 -6.46; Ru 0.20 -3.85 7.30; Ru -1.50 4.92 6.48; Ru -1.48 0.51 -8.15; Ru -1.45 -3.65 -7.31; Al 2.85 2.80 -7.32; Ru -3.24 2.60 7.31; Al 6.20 0.76 5.75; Al -2.47 0.26 8.16; Ru 5.46 -1.34 -6.46; Al -2.37 -3.82 7.30; Al 2.70 0.26 8.15; Al 2.79 -3.83 7.30; Ru -6.70 0.76 5.76; Ru 3.69 0.50 -8.14; Ru 3.71 -3.64 -7.30; Al -0.55 -1.78 -8.84; Al 1.15 -1.99 8.80; Al -4.08 0.50 -8.15; Ru -1.45 -1.98 8.88; Ru 2.04 -1.77 -8.85; Ru -3.14 -1.77 -8.87; Ru -5.04 0.27 8.17; Ru 5.29 0.27 8.17; Ru 3.72 -1.98 8.88; Al 1.01 2.05 9.61; Al -4.02 -1.99 8.81; Ru 0.27 4.47 8.88; Al -0.59 2.36 -9.68; Ru -1.60 2.03 9.68; Al 1.17 4.67 -8.83; Ru -1.41 4.68 -8.85; Al 4.62 -1.78 -8.82; Al -2.29 4.46 8.81; Ru 1.98 2.36 -9.69; Al 0.98 -6.19 8.15; Al 6.26 0.50 -8.15; Ru -3.19 2.36 -9.68; Ru -6.64 0.51 -8.13; Ru 0.26 -4.09 -9.69; Ru 3.57 2.03 9.68; Al -0.71 -4.40 9.61; Ru 0.18 0.03 -10.62; Al -4.15 2.05 9.61; Ru 1.85 -4.41 9.68; Al -0.65 -0.11 10.78; Al -2.41 0.07 -10.56; Al 2.85 -4.09 -9.67; Al 2.76 0.07 -10.56; Al 4.57 2.35 -9.68; Ru 1.94 -0.14 10.90; Ru 0.17 -2.50 11.08; Ru -3.23 -0.14 10.90; Al 1.27 -2.22 -11.12; Ru -1.34 -2.22 -11.23; Al -2.44 -2.54 11.02; Al 2.72 -2.54 11.02; Al 4.52 -0.11 10.78; Al -0.72 3.90 11.02; Ru -4.99 0.03 -10.62; Ru 5.34 0.03 -10.62; Ru 1.89 3.94 11.08; Al -3.90 -2.22 -11.13; Ru 0.38 4.23 -11.23; Ru 3.83 -2.22 -11.22; Al -2.17 4.22 -11.12; Al 1.11 1.86 -12.01; Ru -3.27 3.94 11.08; Al -5.81 -0.11 10.78; Ru -1.50 1.89 -12.10; Ru 3.67 1.89 -12.10; Al -4.05 1.86 -12.01; Al -0.61 -4.59 -12.01; Al -7.57 0.07 -10.56; Ru 7.11 -0.14 10.90; Ru 1.95 -4.55 -12.10"}, "run_times": ["relaxations with the learned potential PET-MAD, which propose the guest's sites, 4 runs (128 to 180 atoms): 141 to 304 s each on 16 vCPUs (AMD EPYC, Intel Xeon).", "r²SCAN relaxation, 17 runs (128 to 181 atoms): 93 to 2,187 s each on 8 vCPUs (AMD EPYC, AMD EPYC 9755, Intel Xeon).", "r²SCAN single point, with a search for lower electronic states, in the DFT code, 9 runs (128 to 181 atoms): 162 to 3,185 s each on 16 vCPUs (AMD EPYC, AMD EPYC 9755, Intel Xeon).", "PBEsol stresses of the perfect crystal, for its lattice, in the DFT code (2 atoms): 5 s on 16 vCPUs (AMD EPYC).", "PBEsol single point, with a search for lower electronic states, in the DFT code, 4 runs (128 to 180 atoms): 16 to 27 s each on one H200.", "RPBE stresses of the perfect crystal, for its lattice, in the DFT code (2 atoms): 5 s on 16 vCPUs (AMD EPYC).", "RPBE single point, with a search for lower electronic states, in the DFT code, 3 runs (129 to 180 atoms): 19 to 36 s each on one H200.", "RPBE single point, with a search for lower electronic states, in the DFT code, 3 runs (128 to 181 atoms): 21 to 47 s each on one H100.", "PBEsol single point, with a search for lower electronic states, in the DFT code, 2 runs (181 atoms): 27 to 39 s each on one H100.", "r²SCAN relaxation (180 atoms): 804 s on 16 vCPUs (AMD EPYC).", "r²SCAN relaxation, 3 runs (180 to 181 atoms): 28 to 40 s each on one H100.", "r²SCAN single point, with a search for lower electronic states, in the DFT code (180 atoms): 51 s on one H200.", "r²SCAN single point, with a search for lower electronic states, in the DFT code (181 atoms): 51 s on one H100."]}